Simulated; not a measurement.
{"material": "amorphous Hf₄₆Si₃₆Zr₁₈ oxide", "nominal_atomic_percent": {"Hf": 15.33, "O": 66.67, "Si": 12.0, "Zr": 6.0}, "how_its_cells_were_made": "The learned potential PET-MAD-S 1.6 cooled 6 melts of about 100 atoms (starting temperature 4100 to 4500 K) at 89 to 99 K/ps, with its pressure corrected to DFT's, to 45% of their starting temperature, and then to 300 K in a few ps. VASP, in r²SCAN+rVV10 without spin, then relaxed each glass's atoms and volume at 0 K. Springs kept the hot anions from pairing. So fast a quench leaves more disorder than a real glass has, and the composition may really crystallise or unmix.", "cell": "Number 6 of 6. One cell's values scatter about the glass's.", "atoms_in_the_cell": {"Hf": 16, "O": 68, "Si": 12, "Zr": 6}, "structure": {"method": "A learned potential's quench, last relaxed in r²SCAN+rVV10 by our DFT code.", "cubic_cell_side_angstrom": 10.916, "positions_angstrom": {"Hf": [[7.37, 1.35, 1.79], [1.63, 4.77, 2.33], [5.82, 0.07, 5.6], [3.58, 9.59, 7.8], [6.07, 8.69, 2.57], [4.41, 2.63, 2.27], [7.05, 4.17, 4.35], [9.16, 7.66, 8.95], [6.73, 5.23, 8.14], [3.14, 5.73, 8.13], [4.05, 2.5, 8.49], [3.65, 7.85, 0.31], [8.03, 2.42, 6.88], [6.89, 5.8, 0.97], [3.52, 10.23, 3.44], [2.52, 1.99, 5.04]], "O": [[7.77, 3.3, 8.72], [8.63, 2.84, 4.89], [5.38, 7.22, 1.33], [5.72, 2.13, 9.72], [1.35, 4.98, 7.72], [6.2, 1.78, 6.54], [3.14, 1.51, 10.22], [5.67, 10.52, 3.65], [10.79, 4.93, 5.5], [0.92, 1.79, 8.68], [3.42, 5.68, 5.99], [1.45, 3.46, 3.94], [3.59, 9.31, 9.81], [0.49, 0.77, 0.87], [3.12, 2.62, 6.79], [9.86, 6.18, 7.69], [1.71, 8.03, 0.91], [10.11, 3.49, 7.5], [1.85, 9.86, 6.94], [10.56, 7.52, 10.44], [5.16, 9.33, 6.5], [6.64, 6.87, 6.64], [10.11, 9.79, 2.22], [4.02, 3.35, 4.33], [4.45, 6.23, 9.97], [9.1, 9.26, 7.82], [7.47, 6.8, 9.2], [10.66, 6.9, 2.84], [2.03, 6.88, 9.51], [2.39, 3.25, 1.35], [7.31, 4.31, 6.45], [8.13, 0.73, 10.84], [10.49, 10.15, 5.63], [7.79, 7.59, 1.96], [4.37, 0.44, 8.31], [3.77, 7.57, 7.48], [7.17, 10.12, 1.55], [6.59, 8.0, 4.43], [7.25, 4.93, 2.59], [9.28, 1.41, 2.54], [2.89, 5.86, 0.9], [3.18, 1.25, 3.0], [8.66, 8.94, 10.61], [1.8, 9.74, 4.25], [5.42, 5.49, 4.57], [0.55, 5.52, 0.62], [4.21, 8.32, 3.93], [3.77, 0.35, 5.29], [4.88, 4.27, 1.06], [3.11, 4.06, 9.73], [10.49, 3.36, 10.73], [4.23, 9.58, 1.47], [7.58, 3.0, 0.69], [10.41, 4.1, 2.36], [0.52, 1.01, 3.5], [6.26, 9.96, 9.98], [4.88, 4.48, 7.94], [2.98, 5.62, 3.47], [0.77, 7.8, 5.68], [6.31, 2.54, 3.23], [8.91, 8.18, 5.55], [8.92, 5.61, 0.54], [0.61, 1.98, 5.92], [5.32, 1.23, 1.21], [9.51, 1.11, 7.37], [7.82, 10.58, 5.78], [8.34, 5.95, 4.71], [6.51, 4.68, 10.15]], "Si": [[3.87, 4.95, 4.61], [7.6, 7.21, 5.38], [3.88, 4.96, 10.88], [6.96, 3.09, 10.12], [1.03, 9.4, 5.62], [10.79, 4.94, 7.16], [7.61, 10.14, 10.83], [10.09, 4.55, 0.79], [1.11, 6.91, 10.8], [9.08, 9.75, 6.29], [10.59, 0.42, 2.23], [10.86, 1.99, 7.43]], "Zr": [[10.35, 6.71, 4.74], [10.47, 2.7, 4.01], [4.78, 7.43, 5.63], [1.26, 2.18, 10.66], [4.64, 0.13, 10.5], [9.65, 8.04, 1.44]]}}, "density": {"method": "The volume that VASP's r²SCAN+rVV10 gave after the learned potential's quench.", "known_error": "It was 4% from the measured density (root mean square) in 45 oxide glasses and dense films.", "g_per_cm3": 6.16}, "thermal_conductivity": {"method": "Calculated by the harmonic theory of Allen and Feldman, in r²SCAN+rVV10 without spin, by our plane-wave PAW DFT code. That relaxed the cell's atoms again at its volume, to 0.003 eV/Å, and found its force constants by perturbation theory, at 500 eV and Γ. They were interpolated to 4×4×4 wavevectors, with the long-ranged forces of the Born charges. A mode's diffusivity sums its couplings to the others by the heat flux, and we gave that sum's delta function a Gaussian's standard deviation of 1.2 meV, which is four spacings of the lower half of the modes. The modes have Bose–Einstein statistics, and the structure is frozen at every temperature. Anharmonicity, the long free paths of sound waves, any electrons' heat and a film's interfaces are left out.", "known_error": "It usually reads low, and it failed its check on films. For about 55 bulk oxide glasses at room temperature, it gave a median 0.8 of the measured value, and 0.65 to 1.1 for eight in ten. About a quarter of those were measured as diffusivities, which we multiplied by our own heat capacities. For 19 oxide and nitride films the median was 0.8 too, but that range was 0.5 to 1.6, and it predicted the changes between one laboratory's films no better than assuming none. In–Zn and In–Ga–Zn oxides read 0.45 to 0.75, and no oxide of Hf or Zr could be checked. Other temperatures are nearly unchecked, and the cold values can be much lower still, as Si₃N₄'s was at 100 K.", "at_300_k_w_per_m_k": 0.728, "along_x_y_and_z_at_300_k_w_per_m_k": [0.721, 0.759, 0.704], "by_temperature_w_per_m_k": {"100 K": 0.368, "150 K": 0.503, "200 K": 0.601, "250 K": 0.674, "300 K": 0.728, "400 K": 0.8, "500 K": 0.844, "600 K": 0.871}}, "dielectric_response": {"method": "Perturbation theory in r²SCAN+rVV10 by our DFT code, on a shifted 2×2×2 mesh, with the ions' part from the harmonic modes at Γ. One soft mode can dominate that part in a cell.", "known_error": "These weren't themselves checked against measurements. In 356 oxide cells both constants were a median 2% above those of a method in VASP, whose static constant erred by about 25% against measured oxides. That one was 1.6 to 1.8 times too high for five of nine films with much La or Zr, and only 0.4 to 0.6 of the four highest measured constants, those of Nb₂O₅, SrTa₂O₆, LaLuO₃ and a bismuth borate.", "electronic_dielectric_constant": 3.61, "static_dielectric_constant": 13.1, "mean_born_charges_e": {"Hf": 4.84, "O": -2.19, "Si": 3.52, "Zr": 4.85}}, "run_times": ["r²SCAN+rVV10 relaxation, perturbation theory with a field and Allen–Feldman sums in our DFT code (102 atoms): 624 s on 16 vCPUs (AMD EPYC)."]}